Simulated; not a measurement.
{"formula": "BeZnSi2As4", "space_group": "I-4", "property": "Seebeck coefficient against doping and temperature", "of": {"carriers": "electrons"}, "method": {"name": "Boltzmann equation at a constant relaxation time, on r²SCAN's bands with spin–orbit coupling", "program": "The DFT code and BoltzTraP2 26.3.1"}, "notes": ["BoltzTraP2 interpolated the bands from 464 k-points that symmetry leaves distinct, and misses further points near the edges by about 1 meV.", "Each mass is that of one parabolic band with as many electrons and the same conductivity or Seebeck coefficient.", "The values without an axis are for grains of all orientations side by side.", "While one sign of carrier conducts, the coefficient depends on how the relaxation time changes with energy, and not on its length. The second set of values has scattering in proportion to the density of states, which in doped crystals missed measurements by more, nearly always falling short, and sometimes had the wrong sign.", "Doping only moves the Fermi level in the static crystal's bands, which is crude at 10²¹ per cm³. Phonon drag and polarons are left out, and whether the crystal can be so doped or so heated isn't calculated.", "The remaining notes are on the crystal's structure and ground state.", "The gap in r²SCAN is typically 20 to 30% too narrow, by our tests."], "caution": "Some of these results are doubtful; see the notes after them.", "structure": {"cell": {"a": 5.464, "c": 10.814}, "sites": [["Be", "2a", 0, 0, 0], ["Zn", "2c", 0, 0.5, 0.25], ["Si", "2b", 0, 0, 0.5], ["Si", "2d", 0, 0.5, 0.75], ["As", "8g", 0.2374, 0.248, 0.8802]], "relaxed_in": "r²SCAN", "starting_structure": "a calculated one from the Open Quantum Materials Database"}, "values": {"net_doping_per_cm3": [1e+18, 1e+19, 1e+20, 1e+21], "seebeck_coefficient_microvolt_per_K": {"300 K": [-500, -305, -131, -39], "600 K": [-598, -401, -213, -79], "900 K": [-659, -463, -270, -117]}, "seebeck_coefficient_with_scattering_by_density_of_states_microvolt_per_K": {"300 K": [-427, -238, -88, -13], "600 K": [-534, -337, -156, -33], "900 K": [-590, -394, -204, -56]}, "seebeck_coefficient_by_axis_microvolt_per_K": {"a": {"300 K": [-503, -307, -132, -42], "600 K": [-602, -404, -217, -84], "900 K": [-665, -469, -276, -123]}, "c": {"300 K": [-495, -300, -129, -32], "600 K": [-591, -394, -206, -68], "900 K": [-648, -451, -258, -103]}}, "conductivity_over_relaxation_time_1e18_per_ohm_m_s": {"300 K": [0.08, 0.79, 7.3, 57], "600 K": [0.07, 0.7, 6.7, 56], "900 K": [0.064, 0.64, 6.3, 54]}, "conductivity_over_relaxation_time_by_axis_1e18_per_ohm_m_s": {"a": {"300 K": [0.075, 0.74, 7.0, 58], "600 K": [0.068, 0.67, 6.5, 57], "900 K": [0.063, 0.63, 6.2, 56]}, "c": {"300 K": [0.09, 0.88, 8.0, 55], "600 K": [0.076, 0.76, 7.2, 53], "900 K": [0.067, 0.66, 6.4, 50]}}, "undoped_seebeck_coefficient_microvolt_per_K": {"900 K": -68}, "undoped_seebeck_coefficient_with_scattering_by_density_of_states_microvolt_per_K": {"900 K": 43}, "undoped_seebeck_coefficient_by_axis_microvolt_per_K": {"a": {"900 K": -64}, "c": {"900 K": -76}}, "undoped_conductivity_over_relaxation_time_1e18_per_ohm_m_s": {"900 K": 0.0032}, "undoped_conductivity_over_relaxation_time_by_axis_1e18_per_ohm_m_s": {"a": {"900 K": 0.0032}, "c": {"900 K": 0.0033}}, "undoped_carriers_of_each_sign_per_cm3": {"900 K": 2.7e+16}, "fermi_level_above_the_conduction_band_bottom_eV": {"300 K": [-0.08, -0.02, 0.07, 0.28], "600 K": [-0.23, -0.1, 0.03, 0.27], "900 K": [-0.39, -0.22, -0.02, 0.25]}, "conductivity_mass_in_electron_masses": {"300 K": [0.35, 0.36, 0.38, 0.49], "600 K": [0.4, 0.4, 0.42, 0.5], "900 K": [0.44, 0.44, 0.45, 0.52]}, "seebeck_mass_in_electron_masses": {"300 K": [1.0, 1.1, 1.1, 1.3], "600 K": [1.1, 1.1, 1.2, 1.4], "900 K": [1.2, 1.2, 1.2, 1.5]}, "highest_power_factor_over_relaxation_time_1e10_W_per_m_K2_s": {"300 K": 13, "600 K": 36, "900 K": 74}, "doping_at_that_power_factor_per_cm3": {"300 K": 8e+19, "600 K": 4e+20, "900 K": 1e+21}, "seebeck_coefficient_at_that_power_factor_microvolt_per_K": {"300 K": -143, "600 K": -123, "900 K": -117}, "gap_of_these_bands_eV": 1.32}, "ground_state": {"method": "r²SCAN", "program": "dft", "energy_above_hull_meV_per_atom": 10, "magnetic_order": "none"}, "notes_on_the_results": {"notes": ["The bands have a gap of 1.32 eV, against a gap of 1.42 eV without spin–orbit coupling.", "Within 0.3 eV of their bottom, the conduction bands have minima at a point near k = (0.14, 0, 1) (4 valleys), at Γ (one valley, 0.03 eV higher) and at the zone-boundary point k = (0, 0, 1) (one valley, 0.15 eV higher). Here k is in the reciprocal axes of the conventional cell. Valleys with a barrier of under 15 meV between them count as one.", "The undoped values hang on the gap, and the coefficient above all on the assumption that electrons and holes have the same relaxation time. At 900 K the two sets disagree even in its sign, so the bands alone don't settle it. At 900 K they hold only for a perfect crystal, since a real one's defects can outnumber so few carriers. At 300 and 600 K the gap is too wide for the sums to give them.", "The highest power factor is sought among the dopings of 10¹⁷ to 10²¹ per cm³ that give the coefficient the carriers' own sign, and leave the Fermi level within 0.5 eV of the gap. At 900 K it is still rising at one of those limits."], "on_the_method": {"known_error": "In our only tests with gaps over 1 eV in r²SCAN, on three oxides and TiCoSb, whose gaps reach 2.2 eV, it fell short of all 14 measured coefficients, typically by a third."}}, "run_times": {"this_property": ["r²SCAN+SOC single point with band energies, 4 runs (8 atoms, 75 k-points): from 14 s (bands at 29 k-points) to 55 s (bands at 255 k-points) on 16 vCPUs (AMD EPYC), summing to 2.0 min.", "BoltzTraP2, band interpolation and Boltzmann transport (8 atoms, 16 bands, 464 irreducible k-points): 39 s on 4 vCPUs (AMD EPYC).", "BoltzTraP2, band interpolation and search for valleys (8 atoms, 16 bands, 464 irreducible k-points): 38 s on 4 vCPUs (AMD EPYC).", "Together these used 37 vCPU-minutes."]}}